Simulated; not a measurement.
{"formula": "Hf3ZrC2Sb2", "space_group": "P3m1", "property": "electric field gradients and quadrupole couplings", "method": {"name": "r²SCAN", "program": "dft", "known_error": "In our tests on 74 crystals, 83 quadrupole couplings of various elements lay typically 10% from the measured ones, and within 25% four times in five, though small ones can be far off."}, "notes": ["The gradients are for atoms at rest. Vzz is the tensor's principal value of largest size. A coupling is the size of eQVzz/h, for the isotope's tabulated quadrupole moment Q (Stone, IAEA, INDC(NDS)-0833, 2021). A site's number counts its element's sites in the structure's order.", "Spin–orbit coupling is left out, which can move the gradients at and beside Hf and Sb. In our tests it moved some heavy elements' by next to nothing, and Bi's in Bi₂Se₃ by over half."], "caution": "Some of these results are doubtful; see the notes after them.", "values": {"sites": {"Hf1": {"Vzz_1e21_V_per_m2": 7.5, "asymmetry": 0.0, "isotope": "177Hf", "quadrupole_coupling_size_MHz": 611, "highest_NQR_line_MHz": 131}, "Hf2": {"Vzz_1e21_V_per_m2": 6.23, "asymmetry": 0.0, "isotope": "177Hf", "quadrupole_coupling_size_MHz": 508, "highest_NQR_line_MHz": 109}, "Hf3": {"Vzz_1e21_V_per_m2": 5.8, "asymmetry": 0.0, "isotope": "177Hf", "quadrupole_coupling_size_MHz": 472, "highest_NQR_line_MHz": 101}, "Zr": {"Vzz_1e21_V_per_m2": 2.61, "asymmetry": 0.0, "isotope": "91Zr", "quadrupole_coupling_size_MHz": 11.1, "highest_NQR_line_MHz": 3.34}, "C1": {"Vzz_1e21_V_per_m2": 0.04}, "C2": {"Vzz_1e21_V_per_m2": 0.11, "asymmetry": 0.0}, "Sb1": {"Vzz_1e21_V_per_m2": -18.7, "asymmetry": 0.0, "Vzz_axis": "along c", "isotope": "121Sb", "quadrupole_coupling_size_MHz": 245, "highest_NQR_line_MHz": 73.6}, "Sb2": {"Vzz_1e21_V_per_m2": -16.1, "asymmetry": 0.0, "Vzz_axis": "along c", "isotope": "121Sb", "quadrupole_coupling_size_MHz": 211, "highest_NQR_line_MHz": 63.4}}}, "structure": {"cell": {"a": 3.429, "c": 13.759}, "sites": [["Hf", "1a", 0, 0, 0], ["Hf", "1a", 0, 0, 0.3238], ["Hf", "1b", "1/3", "2/3", 0.4971], ["Zr", "1b", "1/3", "2/3", 0.8244], ["C", "1c", "2/3", "1/3", 0.4103], ["C", "1c", "2/3", "1/3", 0.9158], ["Sb", "1a", 0, 0, 0.6593], ["Sb", "1b", "1/3", "2/3", 0.1621]], "relaxed_in": "r²SCAN", "starting_structure": "a calculated one from the Open Quantum Materials Database"}, "ground_state": {"method": "r²SCAN", "program": "dft", "energy_above_hull_meV_per_atom": 56, "magnetic_order": "none"}, "notes_on_the_results": {"notes": ["By Löwdin's projections, Sb1's p orbital along the axis of Vzz holds 1.33 electrons, and the two across it 1.13 each on average; Sb2's p orbital along the axis of Vzz holds 1.32 electrons, and the two across it 1.14 each on average. These counts move charge from anions to cations, so they compare only between sites with like neighbours, and to about 0.03 electron. In our tests an imbalance of under 0.2 electron followed the gradient poorly.", "At Hf1, Hf2, Hf3, Zr, C1 and C2, a coarser mesh of k-points may change the gradient by up to a quarter, or by 0.04 × 10²¹ V/m² where it is small.", "At C1 the asymmetry comes out as 0.00. Only Vzz is given as a value, and it shows only that the gradient is near zero, since in a metal so small a one may be mostly the k-mesh's noise."]}, "run_times": {"this_property": ["r²SCAN single point with electric field gradients, 2 runs (8 atoms): 20 s (1,805 k-points) and 27 s (3,042 k-points) on 16 vCPUs (AMD EPYC).", "r²SCAN single point (8 atoms, 784 k-points): 40 s on 4 vCPUs (AMD EPYC).", "Together these used 15 vCPU-minutes."]}}